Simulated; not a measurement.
{"formula": "Hf2ZnB2", "space_group": "Cmmm", "property": "Bader charges", "method": {"name": "r²SCAN, with Bader's analysis of the density", "program": "our DFT code", "known_error": "In our tests on over 100 crystals, our DFT code's and VASP's mean charges of an element differed by 0.01 e in the median, and by about 0.3 e at most, in perchlorates, where our DFT code's match a calculation with all the electrons."}, "notes": ["A Bader charge is not an oxidation state: in a salt it's usually smaller, and in an alloy it also counts how the atoms share the space.", "Our own script averages the atoms' charges, and gives any maximum of the density on a bond between two like atoms of a non-metal or metalloid to those atoms.", "Electrons between the atoms, as in an electride, count as an atom's unless the density has a maximum there.", "The values leave out spin–orbit coupling."], "structure": {"cell": {"a": 3.144, "b": 12.065, "c": 3.426}, "sites": [["Hf", "4i", 0, 0.1387, 0], ["Zn", "2c", 0.5, 0, 0.5], ["B", "4j", 0, 0.2845, 0.5]], "relaxed_in": "r²SCAN", "starting_structure": "a calculated one from the Open Quantum Materials Database"}, "values": {"mean_charges_e": {"Hf": 1.54, "Zn": -0.78, "B": -1.15}, "mean_basin_volumes_Å3": {"Hf": 13.2, "Zn": 17.5, "B": 10.6}}, "ground_state": {"method": "r²SCAN", "program": "our DFT code", "energy_above_hull_meV_per_atom": 0, "magnetic_order": "none"}, "run_times": {"this_property": ["Our DFT code, r²SCAN single point with Bader charges (5 atoms, 1,280 k-points): 19 s on 4 vCPUs (AMD EPYC)."]}}